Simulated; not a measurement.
{"formula": "Cs2PbCd2Te4", "space_group": "C2/m", "property": "Bader charges", "method": {"name": "r²SCAN+rVV10, with Bader's analysis of the density", "program": "our DFT code", "known_error": "In our tests on over 100 crystals, our DFT code's and VASP's mean charges of an element differed by 0.01 e in the median, and by about 0.3 e at most, in perchlorates, where our DFT code's match a calculation with all the electrons."}, "notes": ["Sites are numbered by element in the order of the structure's list, and are given only where an element's atoms differ by 0.05 e or more.", "A Bader charge is not an oxidation state: in a salt it's usually smaller, and in an alloy it also counts how the atoms share the space.", "Our own script averages the atoms' charges, and gives any maximum of the density on a bond between two like atoms of a non-metal or metalloid to those atoms.", "The values leave out spin–orbit coupling.", "The remaining notes are on the crystal's structure and ground state.", "Without spin–orbit coupling, the gap in r²SCAN+rVV10 of a compound of Pb, Bi or Po can be far wider than the real one, as it is in PbTe and Bi₂Te₃.", "With spin–orbit coupling a gap in r²SCAN+rVV10 is usually too narrow, so it needn't be nearer the real one than the gap without."], "structure": {"cell": {"a": 17.379, "b": 4.684, "c": 8.93, "beta": 108.76}, "sites": [["Cs", "4i", 0.1288, 0, 0.553], ["Pb", "2a", 0, 0, 0], ["Cd", "4i", 0.3309, 0, 0.0247], ["Te", "4i", 0.2021, 0, 0.1763], ["Te", "4i", 0.4851, 0, 0.2442]], "relaxed_in": "r²SCAN+rVV10", "starting_structure": "a calculated one from the Alexandria database"}, "values": {"mean_charges_e": {"Cs": 0.77, "Pb": 0.8, "Cd": 0.56, "Te": -0.86}, "charges_of_unlike_sites_e": {"Te1": -0.83, "Te2": -0.9}, "mean_basin_volumes_Å3": {"Cs": 40.2, "Pb": 27.3, "Cd": 22.9, "Te": 47.0}}, "ground_state": {"method": "r²SCAN+rVV10", "program": "our DFT code", "energy_above_hull_meV_per_atom": 0, "magnetic_order": "none"}, "run_times": {"this_property": ["Our DFT code, r²SCAN+rVV10 single point with Bader charges (9 atoms, 135 k-points): 7 s on 16 vCPUs (AMD EPYC)."]}}